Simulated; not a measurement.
{"formula": "Sc2Hf3N4", "space_group": "P-3m1", "property": "band gap", "method": {"name": "HSE06, without phonons or spin–orbit coupling", "program": "dft", "known_error": "In our tests HSE06 closed several narrow gaps, of up to 0.3 eV, and an optical one of 0.75 eV. A zero can also be false where the real crystal has a lower symmetry."}, "notes": ["The calculation keeps the crystal's symmetry, so it could miss a gap that needs orbitals or charges to order, or atoms to pair."], "values": {"band_gap_eV": 0.0}, "structure": {"cell": {"a": 3.199, "c": 12.966}, "sites": [["Sc", "2d", "1/3", "2/3", 0.2038], ["Hf", "1a", 0, 0, 0], ["Hf", "2d", "1/3", "2/3", 0.5992], ["N", "2c", 0, 0, 0.3006], ["N", "2d", "1/3", "2/3", 0.9038]], "relaxed_in": "r²SCAN", "starting_structure": "a calculated one from the Alexandria database"}, "ground_state": {"method": "r²SCAN", "program": "dft", "energy_above_hull_meV_per_atom": 11, "band_gap_eV": 0.0, "band_gap_with_spin_orbit_eV": 0.0, "magnetic_order": "none"}, "run_times": {"this_property": ["HSE06 single point with band energies (9 atoms, 225 k-points, bands at 4 k-points): 73 s on 16 vCPUs (AMD EPYC)."]}}